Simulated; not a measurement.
{"formula": "Cs3B6H12Se4Br", "space_group": "P6_3mc", "property": "point defect", "of": {"defect": "Cs vacancy"}, "method": {"name": "r²SCAN supercell at one k-point, searched from several starting structures in PBEsol, corrected for its size, and set against HSE06's band edges", "program": "VASP 6.6.1, with our DFT code for the band edges and the permittivity, and pydefect 0.10.1 for the correction"}, "notes": ["Charges from +1 to −1 were calculated, in a supercell of 104 atoms whose images lie 10.7 Å apart. There, at one mean-value k-point, away from Γ, VASP relaxed five defect structures with PBEsol, and then, with r²SCAN, the best at each charge that the defect held. A relaxation stops, often at its first step in the second functional, once it is predicted to gain under 4 meV more in the first or 8 meV in the second, and that gain is counted. One that runs out of steps may have up to 50 meV left. The size correction (after Kumagai and Oba) uses a static permittivity of 5.4 to 5.9 by axis.", "The remaining notes are on the crystal's structure and ground state.", "The gap in r²SCAN is typically 20 to 30% too narrow, by our tests."], "caution": "Some of these results are doubtful; see the notes after them.", "structure": {"cell": {"a": 10.721, "c": 8.887}, "sites": [["Cs", "6c", 0.1558, 0.8442, 0], ["B", "6c", 0.2308, 0.7692, 0.3657], ["B", "6c", 0.4363, 0.5637, 0.6689], ["H", "6c", 0.4338, 0.5662, 0.8046], ["H", "6c", 0.4963, 0.5037, 0.6174], ["H", "12d", 0.1076, 0.4044, 0.3236], ["Se", "2b", "1/3", "2/3", 0.2765], ["Se", "6c", 0.2258, 0.7742, 0.5969], ["Br", "2a", 0, 0, 0.254]], "relaxed_in": "r²SCAN", "starting_structure": "a calculated one from the Materials Project"}, "values": {"stable_charges": null, "transition_levels": null, "formation_energy_with_fermi_level_at_valence_band_top_eV": null, "formation_energy_with_fermi_level_in_mid_gap_eV": null}, "ground_state": {"method": "r²SCAN", "program": "our DFT code", "energy_above_hull_meV_per_atom": 0, "magnetic_order": "none"}, "notes_on_the_results": {"notes": ["The band edges are HSE06's, by our DFT code, 5.6 eV apart. Aligned by the mean electrostatic potential, HSE06's valence-band top lies 0.38 eV below r²SCAN's, and its conduction-band bottom 0.23 eV above r²SCAN's, whose gap is 5.01 eV with the supercell's settings. Unless it is said below, a deep level stays put while those edges move, so its depth changes by that edge's shift.", "The defect's levels aren't settled, since at a charge of +1 and 0 a run didn't finish or didn't settle.", "The study goes on without counting those runs of the defect, so none of the numbers below is settled. As the Fermi level rises through the gap, the defect's charge goes from 0 to −1. (0/−1) lies 1.37 eV above the valence-band top and 4.25 eV below the conduction-band bottom: its hole traps itself on a pair of Se that were 3.49 Å apart. That comes from the closed shell's own orbital, counted from the band edge, which avoids the self-interaction that spreads such a carrier. This level moves with that edge, so HSE06's shift is no part of its depth.", "At a charge of −1, its 8 nearest H (at first 3.16 to 3.40 Å away) move by under 0.05 Å on average, its nearest B (at first 3.54 Å away) moves about 0.05 Å outwards, its 2 nearest Br (at first 3.63 to 3.67 Å away) move about 0.25 Å outwards, and its 3 nearest Se (at first 3.81 Å away) move by under 0.05 Å on average. At a charge of 0 the defect has the trapped hole. It is shared by two Se, which close from 3.49 to 3.15 Å and hold 36% and 32% of its orbital.", "Formation energy, not settled: −0.18 eV with the Fermi level in mid-gap (1.26 eV at the valence-band top and −2.99 eV at the conduction-band bottom), with a chemical potential, counted from the element at 0 K, of −2.87 eV for Cs, in equilibrium with solid CsBr from the Materials Project, solid Cs₃(B₁₂H₁₂)Br from the Materials Project, solid BSe₂ from the Materials Project and solid Cs₄B₉Se₉ from the Materials Project. By these energies the crystal can't form from Br₂ and H₂ at 1000 K and 1 bar (−1.08 eV for Br and −0.71 eV for H), so the growth that needs the least of those gases is taken, whether or not it is the best. Where the energy is below zero, the defect would form until it had moved the Fermi level.", "At a charge of 0 the defect can capture an electron from the conduction-band bottom, which frees 4.25 eV. Its luminescence isn't settled, since its levels aren't, so these numbers are only for information. The atoms then move, by 5.0 amu^½ Å in mass-weighted distance, and give 0.77 eV to phonons, so the emission peaks at 3.48 eV. Of that relaxation, 0.21 eV is the correction for the cell's size, mostly for the ions' polarisation beyond it. The motion and its forces are only those within the cell. By the forces that set off that motion, the phonons' mean energy is 49 meV, and so the Huang–Rhys factor is 16. That makes the band 0.46 eV wide at half its height in the cold, and 0.53 eV at 300 K. The two states' parabolas cross 3.9 eV up, which is the classical barrier to capture without light. Any error in HSE06's gap passes into these energies.", "At a charge of +1 and 0 at least one starting structure didn't settle, or rearranged the whole cell, and is left out."], "on_the_method": {"known_error": "This sort of defect wasn't checked systematically, but donors' levels deeper than 0.1 eV were 0.4 eV from measured ones on average, and anion vacancies' 0.6 eV; formation energies were 0.5 eV off for Schottky and Frenkel pairs, nearly all in halides, and a like calculation of neutral oxygen vacancies was 0.8 eV off."}}, "run_times": {"this_property": ["Our DFT code, r²SCAN single point (52 atoms, 3×3×3 k-mesh): 54 s on 4 vCPUs (Intel Xeon).", "Our DFT code, HSE06 single point with band energies (52 atoms, 12 k-points, bands at 2 k-points): 2.2 min on 32 vCPUs (AMD EPYC).", "Our DFT code, r²SCAN single point with band energies (52 atoms, 36 k-points, bands at 4 k-points): 12 s on 16 vCPUs (AMD EPYC).", "Our DFT code, r²SCAN DFPT Γ-point phonons, permittivity and Born charges with their ground state (52 atoms, 3×3×3 k-mesh, further k-points of its own for the field's response): 4.3 min on 16 vCPUs (Intel Xeon).", "pydefect, finite-size charge corrections, 13 runs: 2 to 5 s each on 4 vCPUs, summing to 30 s.", "Its runs, timed or not, include those on the perfect crystal, and any on an element, but not those behind its hull of competing phases."]}}